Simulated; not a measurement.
{"series": "Loss of X from Ti(NEt2)X3 as a radical, in the gas", "what_changes": "the ligand X", "about": "These values are gathered from the members' own records, and the series may have further members that aren't given here. A pair of members is compared in the methods that have both. The methods disagree on it if two put it in opposite orders, each by more than any stated margin, and it's otherwise too close to tell if one is within that margin. Signs are counted likewise. A percentage is null where the mean size is within the margin. Agreement between methods doesn't show that they're right.", "quantities": [{"quantity": "the reaction's enthalpy at 298 K, in kJ/mol", "methods_and_checks": ["Single points, in Gaussian bases, on PBE0-D3(BJ) structures, with shared vibrational and spin–orbit terms. CCSD(T) is in a triple-zeta basis, with MP2's correction to quadruple zeta. A member may never have been made. The check that follows covers only the members that are marked as within it. On 30 measured transition metals' bond enthalpies (nearly all to F, Cl or methyl, and none of them to Zr or Hf), ωB97M-V is off by a mean of 18 kJ/mol (4.8%), and passes the marks that were set beforehand."], "members": [{"member": "TiCl3(NEt2) (X = Cl)", "note": "It's within the check.", "ωB97M-V": 388.1, "PBE0-D3(BJ)": 400.5, "r²SCAN-D4": 430.5, "ωB97M(2)": 413.1, "CCSD(T)": 410.5}, {"member": "Ti(NMe2)3(NEt2) (X = NMe2, dimethylamido)", "note": "ωB97M-V's reaction energy is 34 kJ/mol below CCSD(T)'s 361 (both electronic), so the main value is unsure.", "ωB97M-V": 317.1, "PBE0-D3(BJ)": 316.4, "r²SCAN-D4": 323.3, "ωB97M(2)": 342.8, "CCSD(T)": 350.7}, {"member": "Ti(NEt2)(OMe)3 (X = OMe, methoxo)", "note": "ωB97M-V's reaction energy is 30 kJ/mol below CCSD(T)'s 425 (both electronic), so the main value is unsure.", "ωB97M-V": 381.3, "PBE0-D3(BJ)": 380.7, "r²SCAN-D4": 399.0, "ωB97M(2)": 402.9, "CCSD(T)": 411.1}], "agreement": {"margin": 4.0, "all methods": {"on_each_member's_sign": {"agree": 3, "disagree": 0}, "on_each_pair's_order": {"agree": 2, "disagree": 0, "too_close_to_tell": 1}}, "PBE0-D3(BJ) against ωB97M-V": {"on_each_member's_sign": {"agree": 3, "disagree": 0}, "on_each_pair's_order": {"agree": 3, "disagree": 0}, "mean_difference": 3.7, "mean_absolute_difference_as_percent_of_the_mean_size": 1.3, "mean_absolute_difference_in_changes_between_members_as_percent_of_their_mean_size": 18.5}, "r²SCAN-D4 against ωB97M-V": {"on_each_member's_sign": {"agree": 3, "disagree": 0}, "on_each_pair's_order": {"agree": 3, "disagree": 0}, "mean_difference": 22.1, "mean_absolute_difference_as_percent_of_the_mean_size": 6.1, "mean_absolute_difference_in_changes_between_members_as_percent_of_their_mean_size": 51.0}, "ωB97M(2) against ωB97M-V": {"on_each_member's_sign": {"agree": 3, "disagree": 0}, "on_each_pair's_order": {"agree": 3, "disagree": 0}, "mean_difference": 24.1, "mean_absolute_difference_as_percent_of_the_mean_size": 6.7, "mean_absolute_difference_in_changes_between_members_as_percent_of_their_mean_size": 5.8}, "CCSD(T) against ωB97M-V": {"on_each_member's_sign": {"agree": 3, "disagree": 0}, "on_each_pair's_order": {"agree": 2, "disagree": 0, "too_close_to_tell": 1}, "mean_difference": 28.6, "mean_absolute_difference_as_percent_of_the_mean_size": 7.9, "mean_absolute_difference_in_changes_between_members_as_percent_of_their_mean_size": 15.8}}}, {"quantity": "the length of the bond that breaks, in Å", "methods_and_checks": ["Relaxed in PBE0-D3(BJ), in the DFT code. On 33 measured gas-phase bond lengths, PBE0-D3(BJ) is off by a mean of 0.009 Å (0.5%), and passes the marks that were set beforehand."], "members": [{"member": "TiCl3(NEt2) (X = Cl)", "PBE0-D3(BJ)": 2.21}, {"member": "Ti(NMe2)3(NEt2) (X = NMe2, dimethylamido)", "PBE0-D3(BJ)": 1.907}, {"member": "Ti(NEt2)(OMe)3 (X = OMe, methoxo)", "PBE0-D3(BJ)": 1.802}]}]}